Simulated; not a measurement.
{"material": "amorphous B₃₉N₃₉C₂₂ at 2.855 g/cm³", "family": "covalent amorphous films", "design": {"base": "B", "second": "N", "second_percent": 39, "third": "C", "third_percent": 22, "fourth": null, "fourth_percent": 0, "packing": 79}, "nominal_atomic_percent": {"B": 39.0, "C": 22.0, "N": 39.0}, "method": "One cell of this glass, which learned potentials quenched from the melt and DFT then relaxed. One cell's values scatter about the glass's. Springs hindered gas molecules from forming while it was hot, and where there is Si they also hinder any O from bonding to C or H. The density is an input. So fast a quench leaves far more dangling bonds than a real film has, and the composition may really crystallise or unmix. VASP then calculated the cells in r²SCAN+rVV10 at one k-point, without spin. A cell counts as relaxed if no force is over 0.15 eV/Å. A learned potential proposes how the ions follow a strain or a field, and directions in which it slides are pinned. That can leave one cell's modulus a fifth too high. The moduli are Voigt's averages, an upper bound. Neighbours are counted within 0.4 Å of the sum of their covalent radii but not across four-membered rings, and their means are over the atoms other than hydrogen. The mean bond length averages each kind of bond's median, and leaves out bonds to hydrogen. The formation energy is from the elements' crystals and molecules, whose runs had their own cutoff and k-meshes, with no correction. The electrons' responses are plain r²SCAN's. The spectrum is of independent electrons on a finer mesh, with the empty bands raised by HSE06's shift. The index is at 633 nm, from ε∞ in a finite field, with that spectrum's dispersion. A defect's absorption can pull a cell's index below √ε∞.", "check_against_measurements": {"summary": "Against measurements on deposited films, at their measured densities, this method's mean error, and its root-mean-square error in a change, were: Young's modulus 15% high and 31% (9 cases, and 4 with no value); index 31% high and 76% (10 cases, and 7 with no value); dielectric constant κ 4% low and 23% (13 cases, and 1 with no value). Over amorphous materials of all sorts, they were 1% high and 2% for 50 bond lengths, and 1% high and 13% for 53 coordination numbers. The index did no better than predicting no change. No formation energy or thermal conductivity was compared.", "properties": {"Young's modulus": {"bar": "missed, with an error in a change of 31%, against a bar of 22% and 143% for predicting no change", "least_change_taken_as_resolved": "37%"}, "dielectric constant κ": {"bar": "missed, with an error in a change of 23%, against a bar of 15% and 40% for predicting no change", "least_change_taken_as_resolved": "27%"}, "mean bond length": {"bar": "missed, with an error in a change of 2.7% among films, against a bar of 2% and 22% for predicting no change", "least_change_taken_as_resolved": "4%"}, "mean coordination number": {"bar": "missed, with an error in a change of 13% (15% among films), against a bar of 10% and 69% for predicting no change", "least_change_taken_as_resolved": "17%"}}, "failed": {"refractive index": "an error in a change of 76%, against a bar of 3.5% and 18% for predicting no change"}}, "atoms_in_the_cell": {"B": 39, "C": 22, "N": 39}, "density_g_per_cm3": 2.855, "youngs_modulus_gpa": 431.459, "mean_coordination": 3.52, "mean_bond_length_angstrom": 1.515, "formation_energy_ev_per_atom": -0.471, "pressure_gpa": 6.366, "bulk_modulus_gpa": 252.86, "shear_modulus_gpa": 177.466, "failures": [], "structure_from_the_learned_potential": {"cubic_cell_side_angstrom": 8.949, "positions_angstrom": {"B": [[8.365, 1.122, 6.082], [1.717, 7.002, 3.356], [6.602, 5.342, 5.475], [6.746, 6.656, 0.407], [8.528, 0.374, 3.787], [4.914, 0.096, 1.01], [0.627, 2.333, 2.672], [6.628, 7.818, 2.704], [6.902, 3.007, 6.646], [8.914, 6.209, 8.244], [8.325, 3.323, 4.683], [4.017, 1.555, 8.074], [5.088, 0.805, 3.518], [3.185, 8.343, 2.257], [1.877, 4.652, 6.527], [2.837, 1.418, 3.492], [1.55, 2.699, 4.99], [5.568, 3.179, 2.566], [1.428, 7.735, 0.889], [8.364, 2.378, 8.469], [6.732, 8.356, 5.111], [5.248, 3.154, 4.901], [1.513, 2.137, 7.602], [2.844, 7.343, 5.702], [0.278, 0.013, 8.18], [0.77, 7.228, 6.656], [2.708, 6.436, 8.224], [8.35, 4.957, 6.131], [3.021, 2.218, 6.2], [4.895, 7.596, 4.56], [4.083, 5.409, 5.321], [7.247, 7.812, 7.063], [8.278, 7.152, 4.634], [2.269, 8.812, 7.718], [7.148, 1.281, 2.14], [2.392, 4.29, 0.17], [6.865, 4.536, 8.153], [5.683, 0.833, 6.279], [4.207, 4.241, 7.721]], "C": [[4.264, 2.836, 7.037], [1.028, 5.552, 3.341], [5.216, 5.961, 0.22], [0.446, 2.929, 0.537], [0.556, 5.066, 1.986], [7.045, 4.827, 2.229], [2.365, 5.132, 3.859], [7.574, 3.64, 1.848], [8.029, 5.883, 2.342], [5.673, 4.739, 2.46], [5.579, 8.794, 8.561], [0.588, 7.915, 5.278], [0.024, 3.658, 1.65], [3.84, 6.55, 0.533], [1.607, 5.361, 0.992], [3.045, 5.466, 1.432], [3.386, 5.44, 2.865], [4.882, 5.734, 3.001], [8.554, 5.837, 3.836], [2.656, 1.924, 1.096], [7.915, 4.807, 4.662], [1.829, 2.763, 0.127]], "N": [[3.856, 1.455, 0.647], [7.008, 6.911, 5.753], [0.078, 1.327, 7.559], [7.173, 2.971, 8.128], [7.838, 2.433, 5.653], [6.007, 0.283, 2.255], [2.35, 7.472, 7.107], [0.323, 0.415, 5.069], [7.065, 4.548, 6.679], [5.172, 2.394, 3.694], [2.774, 2.037, 4.761], [5.349, 0.041, 4.868], [6.44, 7.825, 8.336], [0.562, 5.618, 6.803], [5.23, 4.651, 5.117], [8.502, 1.19, 2.633], [6.698, 2.604, 1.823], [5.328, 4.877, 8.415], [2.678, 4.949, 5.18], [0.597, 2.939, 4.013], [3.7, 0.363, 3.152], [5.421, 6.963, 3.381], [2.853, 4.961, 7.758], [7.112, 0.229, 6.328], [5.034, 0.569, 7.597], [7.675, 5.635, 8.741], [2.086, 1.929, 2.338], [1.301, 6.459, 0.15], [5.491, 2.438, 6.206], [7.546, 8.239, 3.856], [1.896, 7.57, 4.701], [4.155, 6.831, 5.488], [1.78, 7.886, 2.242], [7.435, 7.077, 1.715], [4.021, 7.837, 1.25], [8.669, 7.695, 7.677], [1.613, 3.141, 6.444], [1.48, 8.874, 0.018], [2.635, 1.134, 7.237]]}}, "structure_relaxed_by_dft": {"cubic_cell_side_angstrom": 8.949, "positions_angstrom": {"B": [[8.373, 1.134, 6.086], [1.637, 7.08, 3.423], [6.59, 5.319, 5.438], [6.73, 6.66, 0.408], [8.557, 0.404, 3.775], [4.898, 0.118, 0.992], [0.644, 2.401, 2.658], [6.672, 7.855, 2.689], [6.879, 3.003, 6.628], [8.902, 6.159, 8.269], [8.339, 3.327, 4.681], [4.024, 1.534, 8.05], [5.11, 0.806, 3.489], [3.156, 8.378, 2.258], [1.839, 4.609, 6.527], [2.868, 1.45, 3.489], [1.55, 2.633, 4.994], [5.625, 3.18, 2.546], [1.382, 7.712, 0.915], [8.414, 2.516, 8.368], [6.752, 8.378, 5.101], [5.237, 3.139, 4.872], [1.54, 2.043, 7.589], [2.864, 7.361, 5.759], [0.237, 0.023, 8.204], [0.752, 7.209, 6.668], [2.671, 6.384, 8.262], [8.317, 4.954, 6.125], [3.04, 2.207, 6.2], [4.888, 7.611, 4.588], [4.088, 5.412, 5.361], [7.246, 7.806, 7.06], [8.277, 7.17, 4.651], [2.272, 8.77, 7.781], [7.187, 1.278, 2.103], [1.948, 4.15, 0.002], [6.81, 4.511, 8.146], [5.695, 0.832, 6.267], [4.141, 4.205, 7.735]], "C": [[4.267, 2.828, 7.018], [1.05, 5.553, 3.387], [5.19, 5.949, 0.258], [0.534, 3.192, 0.328], [0.584, 5.081, 2.036], [7.083, 4.855, 2.182], [2.358, 5.12, 3.912], [7.636, 3.622, 1.8], [8.081, 5.898, 2.324], [5.748, 4.739, 2.47], [5.557, 8.762, 8.541], [0.6, 7.937, 5.295], [0.095, 3.634, 1.693], [3.832, 6.546, 0.577], [1.694, 5.329, 1.072], [3.035, 5.658, 1.605], [3.432, 5.42, 2.901], [4.933, 5.738, 3.056], [8.554, 5.862, 3.837], [2.682, 1.92, 1.091], [7.904, 4.804, 4.637], [1.884, 2.625, 0.096]], "N": [[3.894, 1.44, 0.632], [7.0, 6.92, 5.718], [0.081, 1.334, 7.555], [7.138, 2.959, 8.123], [7.841, 2.447, 5.65], [6.031, 0.29, 2.233], [2.329, 7.433, 7.154], [0.344, 0.444, 5.068], [7.02, 4.556, 6.671], [5.215, 2.394, 3.651], [2.811, 2.05, 4.758], [5.354, 0.039, 4.853], [6.408, 7.779, 8.312], [0.515, 5.595, 6.798], [5.212, 4.647, 5.048], [8.536, 1.203, 2.601], [6.752, 2.616, 1.76], [5.267, 4.865, 8.437], [2.67, 4.962, 5.199], [0.613, 2.936, 4.033], [3.704, 0.38, 3.14], [5.399, 6.97, 3.372], [2.753, 4.896, 7.769], [7.128, 0.229, 6.317], [5.044, 0.556, 7.574], [7.637, 5.595, 8.768], [2.119, 1.964, 2.333], [1.31, 6.414, 0.191], [5.485, 2.44, 6.184], [7.571, 8.269, 3.849], [1.935, 7.588, 4.748], [4.177, 6.836, 5.544], [1.747, 7.901, 2.284], [7.461, 7.103, 1.692], [3.976, 7.875, 1.228], [8.663, 7.675, 7.688], [1.628, 3.087, 6.436], [1.422, 8.848, 0.048], [2.651, 1.052, 7.22]]}}, "run_times": ["melt and quenches on learned NEPs in LAMMPS, and an anneal on PET-MAD-S 1.6, 6 runs (100 atoms): 4,984 to 5,766 s each on 4 vCPUs (AMD EPYC).", "r²SCAN+rVV10 relaxation in VASP, 5 runs (100 atoms): 222 to 600 s each on 16 vCPUs (AMD EPYC, Intel Xeon).", "r²SCAN response to a field in VASP, with no result: 2,303 s on 16 vCPUs (AMD EPYC).", "r²SCAN+rVV10 elastic constants in VASP, 5 runs (100 atoms): 463 to 760 s each on 16 vCPUs (AMD EPYC, Intel Xeon).", "HSE06 levels in VASP, 3 runs (100 atoms): 55 to 94 s each on 16 vCPUs (AMD EPYC).", "r²SCAN optical spectrum in VASP, 3 runs (100 atoms): 205 to 324 s each on 16 vCPUs (AMD EPYC).", "r²SCAN response to a field in VASP, 2 runs (100 atoms): 576 to 656 s each on 16 vCPUs (AMD EPYC).", "r²SCAN+rVV10 force constants in VASP, with no result: 328 s on 16 vCPUs (AMD EPYC).", "r²SCAN+rVV10 force constants in VASP (100 atoms): 476 s on 16 vCPUs (AMD EPYC)."]}